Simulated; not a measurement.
{"formula": "C9H14ClNO4S2", "space_group": "P-1", "property": "band gap under pressure", "method": {"name": "r²SCAN+rVV10, from cells of slightly less and more volume with the shape and atoms relaxed, at 0 K", "program": "dft", "known_error": "In our tests of r²SCAN on nine mostly stiff crystals without moments, the gap's dE/d ln V was on average 1.0 eV from the measured one and its dE/dP 7 meV per GPa, though a soft crystal's error per GPa can be many times that."}, "notes": ["Its molecules, chains or layers are only weakly bound to one another, so the modulus, and any slope per GPa, is rough.", "The remaining notes are on the crystal's structure and ground state.", "In a crystal of molecules, the gap in r²SCAN+rVV10 was typically 35 to 45% narrower than by G₀W₀ in our tests."], "caution": "Some of these results are doubtful; see the notes after them.", "values": {"gap_slope_with_pressure_meV_per_GPa": -58.2, "gap_slope_with_log_volume_eV": 0.71, "least_direct_gap_slope_with_log_volume_eV": 0.47, "hydrostatic_bulk_modulus_GPa": 12.2}, "structure": {"cell": {"a": 5.873, "b": 9.291, "c": 11.677, "alpha": 70.92, "beta": 90.66, "gamma": 80.34}, "sites": [["C", "2i", 0.0041, 0.2485, 0.3645], ["C", "2i", 0.0478, 0.3732, 0.4117], ["C", "2i", 0.0823, 0.9888, 0.7223], ["C", "2i", 0.1059, 0.0843, 0.2413], ["C", "2i", 0.1481, 0.2008, 0.2841], ["C", "2i", 0.162, 0.6231, 0.0405], ["C", "2i", 0.1836, 0.8268, 0.6007], ["C", "2i", 0.2274, 0.9438, 0.6425], ["C", "2i", 0.4504, 0.448, 0.8132], ["H", "2i", 0.107, 0.538, 0.6017], ["H", "2i", 0.0639, 0.608, 0.1208], ["H", "2i", 0.0932, 0.3261, 0.5096], ["H", "2i", 0.0559, 0.7022, 0.9607], ["H", "2i", 0.176, 0.0122, 0.0926], ["H", "2i", 0.1872, 0.4286, 0.3673], ["H", "2i", 0.2305, 0.5128, 0.0283], ["H", "2i", 0.2951, 0.2568, 0.2539], ["H", "2i", 0.28, 0.4226, 0.7995], ["H", "2i", 0.3477, 0.1314, 0.1112], ["H", "2i", 0.3904, 0.9438, 0.2038], ["H", "2i", 0.3725, 1.0012, 0.6124], ["H", "2i", 0.4543, 0.5499, 0.2667], ["H", "2i", 0.4392, 0.5551, 0.8341], ["O", "2i", 0.0594, 0.7389, 0.2631], ["O", "2i", 0.1729, 0.0639, 0.9091], ["O", "2i", 0.354, 0.181, 0.7226], ["O", "2i", 0.4562, 0.2858, 0.0472], ["N", "2i", 0.262, 0.0392, 0.158], ["S", "2i", 0.1412, 0.1374, 0.777], ["S", "2i", 0.4005, 0.7115, 0.0616], ["Cl", "2i", 0.3694, 0.7746, 0.5011]], "relaxed_in": "r²SCAN+rVV10", "starting_structure": "a measured one from the Crystallography Open Database"}, "ground_state": {"method": "r²SCAN+rVV10", "program": "dft", "energy_above_hull_meV_per_atom": 210, "band_gap_eV": 3.79, "magnetic_order": "none"}, "notes_on_the_results": {"notes": ["With 2% less and more volume (steps of 0.02 in ln V), and the shape and atoms relaxed, the pressure changes by +0.27 and −0.22 GPa, which is a bulk modulus of 12.2 GPa. Each 1% of volume changes a by 0.27%, b by 0.26% and c by 0.37%, and the angles too.", "The r²SCAN+rVV10 gap changes by −16 meV when squeezed and by +13 meV when stretched, so dE/d ln V is 0.71 eV and dE/dP is −58.2 meV per GPa.", "The least direct gap changes by −10 meV when squeezed and by +9 meV when stretched, so its dE/d ln V is 0.47 eV and its dE/dP is −38.1 meV per GPa.", "A slope of under 1 eV in the volume is within the method's error, so even its sign is unsure.", "The remaining notes are on the crystal's structure and ground state.", "Its volume ends 6% smaller than in the measured structure from which it began. The calculation leaves out thermal and zero-point expansion."]}, "run_times": {"this_property": ["r²SCAN+rVV10 relaxation in a fixed cell, 11 runs (62 atoms, 72 k-points): from 36 s (1 step) to 3.3 min (10 steps) on 16 vCPUs (Intel Xeon), summing to 23 min.", "r²SCAN+rVV10 single point with band energies, 3 runs (62 atoms, 24 k-points): from 25 s (bands at 44 k-points) to 31 s (bands at 49 k-points) on 16 vCPUs (Intel Xeon), summing to 84 s.", "Together these used 6.5 vCPU-hours."]}}